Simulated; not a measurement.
{"formula": "Hf6Pt7Al16", "space_group": "Fm-3m", "property": "orbital make-up of the electronic states", "method": {"name": "r²SCAN, with Löwdin's projections of the states", "program": "our DFT code", "known_error": "In our tests on 61 crystals, our DFT code and VASP agreed within 0.05 eV on a centre and 1 point on a share nine times in ten, but another choice of orbitals often changes a share by 10 to 60% of itself, and typically moves a centre by 0.1 eV, or by 0.3 for an early metal's d and 0.7 for a metal's p."}, "notes": ["Our DFT code projects the states on free atoms' orbitals, made orthogonal by Löwdin's method, and our own script averages over energy, so counts and shares are approximate.", "A shell's centre is the mean energy of the middle 80% of its filled states, over all its element's atoms, and its marks are the means around their 10% and 90% points. Its count includes its share of the bonds, so a formally empty shell has one too.", "Energies are from the Fermi level, and states are counted down to −12 eV, or −17 for Hf 5d and Al 3p. A shell may have gaps between its marks, so its centre is a mean and needn't be a level. Weight in a distant band can pull a mark far out, and the centre too.", "Densities of states are of both spins, and are converged to about 5%, except beside narrow peaks and in dips. Those at the Fermi level are averaged over about 0.1 eV, so beside a steep edge they take in its tail.", "The rest of the states lies in shells that aren't named, such as most elements' outer s, or in no orbital, as between the atoms. Most metals' empty p shells aren't projected on, so their neighbours' counts and shares take in part of that weight.", "These states are calculated without spin–orbit coupling, which would split Hf 5d and Pt 5d."], "values": {"filled_shells": {"Hf 5d": {"electrons_per_atom": 3.2, "centre_eV": -2.04, "lower_mark_eV": -5.9, "upper_mark_eV": -0.4}, "Pt 5d": {"electrons_per_atom": 9.0, "centre_eV": -4.85, "lower_mark_eV": -6.5, "upper_mark_eV": -2.7}, "Al 3p": {"electrons_per_atom": 2.3, "centre_eV": -4.31, "lower_mark_eV": -8.6, "upper_mark_eV": -1.0}}, "states_at_the_fermi_level_per_eV_per_atom": 0.28, "mean_states_per_eV_per_atom_in_ranges_from_the_fermi_level": {"−1.5 to 0 eV": 0.46, "−0.3 to 0 eV": 0.29, "0 to 0.3 eV": 0.23, "0 to 1.5 eV": 0.25}, "shares_at_the_fermi_level_percent": {"Al 3p": 38, "Hf 5d": 37, "Pt 5d": 10, "the rest": 16}, "states_at_the_fermi_level_per_eV_per_atom_of_its_element": {"Hf 5d": 0.51, "Pt 5d": 0.11, "Al 3p": 0.19}}, "structure": {"cell": {"a": 12.305}, "sites": [["Hf", "24e", 0.3182, 0, 0], ["Pt", "4a", 0, 0, 0], ["Pt", "24d", 0, 0.25, 0.25], ["Al", "32f", 0.1201, 0.1201, 0.1201], ["Al", "32f", 0.3348, 0.3348, 0.3348]], "relaxed_in": "r²SCAN", "starting_structure": "a calculated one from the Materials Project"}, "ground_state": {"method": "r²SCAN", "program": "our DFT code", "energy_above_hull_meV_per_atom": 0, "magnetic_order": "none"}, "notes_on_the_results": {"notes": ["Within 1.5 eV of the Fermi level the density of states, per eV and atom and averaged over about 0.1 eV, is highest (0.86) at the upper end of that range. Within 1.5 eV of the Fermi level it is lowest (0.11) at +0.60 eV."]}, "run_times": {"this_property": ["Our DFT code, r²SCAN single point with density of states (29 atoms, 5×5×5 k-mesh, 10×10×10 k-mesh for the density of states): 34 s on 16 vCPUs (AMD EPYC)."]}}